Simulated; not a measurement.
{"formula": "BaSc2S3", "space_group": "P-3m1", "property": "plasma frequency and Fermi velocity", "method": {"name": "r²SCAN", "program": "The DFT code and BoltzTraP2 26.3.1", "known_error": "In our tests on 28 metals, its plasma frequencies missed the measured ones by 13% in the median and were mostly too high, most of all in the magnets Fe and FeSn, at 1.7 and 2.6 times the measured."}, "notes": ["BoltzTraP2 interpolated the bands from 1374 irreducible k-points. The sums over the Fermi surface are at 300 K, without spin–orbit coupling. The plasma frequency is Drude's, unscreened. All electrons are taken to have one mean free path λ, which isn't calculated. Correlations that make electrons heavier are left out."], "structure": {"cell": {"a": 3.848, "c": 10.057}, "sites": [["Ba", "1a", 0, 0, 0], ["Sc", "2d", "1/3", "2/3", 0.3539], ["S", "1b", 0, 0, 0.5], ["S", "2d", "1/3", "2/3", 0.7848]], "relaxed_in": "r²SCAN", "starting_structure": "a calculated one from the Open Quantum Materials Database"}, "values": {"plasma_frequency_eV": 4.03, "rms_fermi_velocity_1e5_m_per_s": 5.44, "resistivity_times_mean_free_path_1e-16_ohm_m2": 18.2, "lowest_plasma_frequency_eV": 3.64, "highest_plasma_frequency_eV": 4.21, "resistivity_times_mean_free_path_along_best_axis_1e-16_ohm_m2": 16.4, "resistivity_times_mean_free_path_along_worst_axis_1e-16_ohm_m2": 23.3}, "ground_state": {"method": "r²SCAN", "program": "dft", "energy_above_hull_meV_per_atom": 89, "magnetic_order": "none"}, "notes_on_the_results": {"notes": ["The plasma frequency is 4.21 eV in the ab plane and 3.64 along c, with a root mean square of 4.03. On their own k-mesh, these sums have 0.45 states per eV and atom at the Fermi level.", "The resistivity times λ is 16.4 × 10⁻¹⁶ Ω m² in the ab plane and 23.3 along c, with a harmonic mean of 18.2."]}, "run_times": {"this_property": ["r²SCAN single point with band energies, 2 runs (6 atoms, 400 k-points): 11 s (bands at 69 k-points) and 13 s (bands at 204 k-points) on 4 vCPUs.", "r²SCAN single point with band energies, 5 runs (6 atoms, 400 k-points): from 5 s (bands at 449 k-points) to 12 s (bands at 1,374 k-points) on 16 vCPUs (AMD EPYC), summing to 38 s.", "BoltzTraP2, band interpolation and Boltzmann transport, 4 runs (6 atoms, 4 bands): from 5 s (69 irreducible k-points) to 13 s (1,374 irreducible k-points) on 4 vCPUs (AMD EPYC), summing to 30 s.", "Together these used 14 vCPU-minutes."]}}